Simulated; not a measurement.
{"film": "amorphous In–Ga–Zn oxide (In:Ga:Zn = 1:3:2)", "defect": "one H in an oxygen vacancy", "method": "Plane-wave PAW DFT in VASP 6.6.1, with the potentials In_d, Ga_d_GW, Zn, O and H, at 450 eV, in a periodic amorphous cell of about 72 metal atoms, made self-consistent at the one k-point (¼, ¼, ¼). Each run begins with a rough one in PBEsol, which in a charged cell gives a BRMIX warning, as it starts from neutral atoms. Every run is a single point at a structure that r²SCAN relaxed in our DFT code, in a cell that a learned potential had quenched. A defect's structure is a minimum from a search about one site. It needn't be the lowest there, nor its charge the stable one. The cell has one defect for about 100 O, and a uniform background cancels any charge. Its O are matched to the perfect film's by the least movement, which also names any vacant site, and a distance from the defect is from the nearest of that site and its H. r²SCAN and LAK are meta-GGAs, and HSE06 is a screened hybrid. A hyperfine coupling, as ESR or ENDOR sees it, is between the cell's one unpaired electron and a nucleus, with the atoms at rest, scalar relativity and no spin–orbit coupling. It has an isotropic (Fermi contact) part and a dipolar one, and its principal values include both. The core's polarisation is included for O, and left out for the metals. The nuclear g-factors are 5.586 for ¹H, −0.758 for ¹⁷O, 1.231 for ¹¹⁵In, 1.344 for ⁶⁹Ga and 0.350 for ⁶⁷Zn, from PySCF's table. An atom's spin is that within its own sphere, so the atoms' spins add up to less than one, and H's small sphere holds only about 37% of a neutral H atom's. The spread is the share of the atoms over which the spin lies, by the participation ratio of their spins' sizes. The pattern's standard deviation is that in field of all the ESR lines together, resolved splittings included, from the couplings of all the cell's In, Ga and H, taken as those isotopes, over all directions, at a g of 2 and in a much greater field. It isn't one line's width, and where one nucleus gives most of it, ESR may see separate lines. In, Ga and Zn count as bonded to O within 2.65, 2.35 and 2.5 Å, and to H within 2.45, 2.2 and 2.25, and H to O within 1.3.", "film's_making": "The film is modelled by 8 cubic, periodic and stoichiometric cells of 168 atoms, with no surface and no hydrogen of their own. A learned potential cooled each from a melt, at 10 K/ps from 1,900 to 700 K, at no pressure. r²SCAN relaxed the cells to zero pressure, though a cube keeps a shear stress of about 1 GPa, and aged them: it put a vacancy (neutral, and +2) or a proton at each O, or a hydride beside each metal atom, relaxed, undid that and relaxed again, and kept any form that was over 0.04 eV lower with no O–O or metal–metal bond. A wider search can still find lower ones. A sputtered or ALD film isn't made so, and its structure may differ.", "known_errors": "Such a form is almost never the stable one, and many sites have none. Of about 2,100, 99% lay over the mean of the two neighbouring charges in HSE06, and a neutral H atom by 1.7 to 3.2 eV. In eight small radicals in r²SCAN, each element's largest principal values were on average within 3% of those of PySCF with all electrons. In another, whose spin lies in a p orbital of O, r²SCAN's isotropic part there was 50% too large, and HSE06's 4%. At a Zn with spin in its d shell, the core's term that is left out can exceed the isotropic coupling. In six defects' cells in r²SCAN, four k-points moved the largest isotropic coupling by at most 3%, though in three the gap closed, so a larger cell, which wasn't tried, might not hold the electron so. LAK's and HSE06's values are at r²SCAN's structure, and would differ at their own. No second code has repeated a film.", "lab_check": "Against the largest principal values at ten nuclei, of interstitial Zn in ZnSe, H in CaF₂, muonium in MgO and the radicals ZnH, GaO and InO, HSE06's median miss was 5%, with eight within 30%, which passes our bars of 15% and three quarters. r²SCAN's was 5%, and LAK's 6%. But the only Ga and In among them, in GaO and InO, were 46 and 68% too small in HSE06, 30 and 44% in r²SCAN, and 10 and 12% in LAK. We found no measured coupling of a vacancy, or in a film.", "series": "Hyperfine couplings: single H atoms in oxygen vacancies in amorphous In–Ga–Zn oxide (In:Ga:Zn = 1:3:2)", "cell": {"name": "cell 3, site 119", "atoms_with_no_defect": "In12 Ga36 Zn24 O96", "side_Å": 12.78, "film's_density_g/cm³": 5.48}, "charge": "0", "hydrogen_is": "H on metal", "metals_about_the_vacant_site_in_the_perfect_film": "InGaZn", "atoms_within_4_Å_of_the_defect_or_described_below,_by_their_numbers_in_this_cell,_xyz_in_Å": "the vacant site: -0.08 -1.29 0.85; H 167: 0.00 0.00 0.00; Zn 69: -0.50 -1.31 -0.86; Ga 46: 1.13 -2.46 1.52; Zn 57: 0.59 1.72 -0.15; O 107: -2.36 -1.53 0.52; In 7: -1.82 0.28 1.58; O 145: -0.52 1.91 1.52; O 127: 2.30 0.54 -1.18; O 134: -1.93 -0.71 -2.00; O 150: 2.61 -2.34 0.24; O 165: -2.78 1.06 -0.33; O 142: 1.22 -2.19 3.42; Ga 14: -2.40 -3.29 1.14; O 132: -1.00 -0.02 3.51; Ga 44: 3.07 -0.49 0.12; O 162: 0.74 -2.23 -2.07; O 74: -0.33 2.64 -1.72; Zn 52: 1.58 -0.50 -2.72; O 113: 0.99 -4.27 1.33; O 146: -1.70 -3.27 2.80; Zn 66: -0.72 -2.03 3.93; O 137: 2.90 -0.13 1.90; O 103: 2.12 2.77 0.36; Zn 64: -2.13 1.95 -1.99; Ga 38: -3.47 -0.62 -0.83; Zn 56: 2.32 -3.33 -1.44; O 154: 0.06 0.02 -3.91; O 136: -1.75 -4.76 0.11; Ga 29: 0.00 2.18 3.27; In 0: 1.60 -3.97 4.75; In 1: 2.51 -5.52 2.16", "electrons": "one more than O²⁻, OH⁻, H⁻ and H₂ need", "spin's_spread": {"r²SCAN": 0.032, "LAK": 0.031, "HSE06": 0.027}, "atom_with_the_most_spin_in_its_sphere": {"r²SCAN": "Ga 46", "LAK": "Ga 46", "HSE06": "Ga 46"}, "nuclei,_which_are_any_H_and_the_atoms_with_the_most_spin_or_contact_density": [{"nucleus": "¹H of atom 167", "neighbours_(and_how_many_O_each_metal_has)": "Zn at 1.65 Å (3 O), Zn at 1.82 Å (4 O), In at 2.43 Å (5 O); nearest O at 2.50 and 2.65 Å", "spin_in_s,_p_and_d": {"r²SCAN": "0.029 0.001 0.000", "LAK": "0.029 0.001 0.000", "HSE06": "0.026 0.001 0.000"}, "isotropic_coupling_MHz": {"r²SCAN": 116, "LAK": 113, "HSE06": 101}, "principal_values_MHz": {"r²SCAN": [112, 113, 123], "LAK": [109, 110, 120], "HSE06": [97, 98, 109]}}, {"nucleus": "⁶⁹Ga of atom 46", "neighbours": "O at 1.82, 1.92 and 1.96 Å; nearest metal Zn at 3.07 Å", "from_the_defect_Å": 1.81, "in_the_perfect_film": "O at 1.84, 1.84, 1.89 and 1.95 Å; nearest metal Ga at 2.93 Å", "moved_from_there_Å": 0.15, "spin_in_s,_p_and_d": {"r²SCAN": "0.143 0.113 0.005", "LAK": "0.149 0.113 0.003", "HSE06": "0.148 0.114 0.008"}, "isotropic_coupling_MHz": {"r²SCAN": 2807, "LAK": 2949, "HSE06": 2872}, "principal_values_MHz": {"r²SCAN": [2736, 2737, 2948], "LAK": [2872, 2873, 3101], "HSE06": [2798, 2799, 3018]}}, {"nucleus": "¹⁷O of atom 142", "neighbours_(and_how_many_O_each_metal_has)": "Ga at 1.92 Å (3 O), Zn at 2.01 Å (5 O), Zn at 2.07 Å (4 O), In at 2.26 Å (6 O)", "from_the_defect_Å": 3.02, "in_the_perfect_film": "Ga at 1.89 Å (4 O), Zn at 1.99 Å (5 O), Zn at 2.07 Å (4 O), In at 2.24 Å (6 O)", "moved_from_there_Å": 0.07, "spin_in_s,_p_and_d": {"r²SCAN": "0.007 0.050 0.000", "LAK": "0.007 0.054 0.000", "HSE06": "0.007 0.050 0.000"}, "isotropic_coupling_MHz": {"r²SCAN": -60.4, "LAK": -60.8, "HSE06": -59.8}, "principal_values_MHz": {"r²SCAN": [-50.2, -50.4, -80.7], "LAK": [-50.7, -50.8, -80.9], "HSE06": [-49.3, -49.6, -80.5]}}, {"nucleus": "¹⁷O of atom 113", "neighbours_(and_how_many_O_each_metal_has)": "Ga at 1.82 Å (3 O), In at 2.08 Å (5 O), In at 2.14 Å (6 O)", "from_the_defect_Å": 3.2, "in_the_perfect_film": "Ga at 1.84 Å (4 O), In at 2.09 Å (5 O), In at 2.16 Å (6 O)", "moved_from_there_Å": 0.12, "spin_in_s,_p_and_d": {"r²SCAN": "0.005 0.045 0.000", "LAK": "0.005 0.048 0.000", "HSE06": "0.006 0.043 0.000"}, "isotropic_coupling_MHz": {"r²SCAN": -46.1, "LAK": -47.2, "HSE06": -47.1}, "principal_values_MHz": {"r²SCAN": [-36.7, -37.0, -64.7], "LAK": [-37.7, -38.0, -65.8], "HSE06": [-37.8, -38.2, -65.3]}}, {"nucleus": "⁶⁷Zn of atom 69", "neighbours": "O at 1.92, 1.95 and 2.33 Å; H at 1.65 Å; nearest metal Zn at 2.90 Å", "from_the_defect_Å": 1.65, "in_the_perfect_film": "O at 1.88, 1.88 and 1.92 Å; nearest metal Zn at 2.88 Å", "moved_from_there_Å": 0.3, "spin_in_s,_p_and_d": {"r²SCAN": "-0.002 0.012 0.015", "LAK": "-0.004 0.010 0.016", "HSE06": "-0.001 0.013 0.013"}, "isotropic_coupling_MHz": {"r²SCAN": -11.0, "LAK": -17.0, "HSE06": -7.6}, "principal_values_MHz": {"r²SCAN": [-4.0, -13.1, -15.9], "LAK": [-9.6, -19.5, -21.8], "HSE06": [-0.6, -10.1, -12.2]}}, {"nucleus": "⁶⁷Zn of atom 57", "neighbours": "O at 1.93, 2.02, 2.03 and 2.32 Å; H at 1.82 Å; nearest metal Ga at 2.96 Å", "from_the_defect_Å": 1.82, "in_the_perfect_film": "O at 1.94, 1.96, 2.01 and 2.05 Å; nearest metal Ga at 3.01 Å", "moved_from_there_Å": 0.11, "spin_in_s,_p_and_d": {"r²SCAN": "0.007 0.007 0.006", "LAK": "0.007 0.007 0.006", "HSE06": "0.007 0.007 0.004"}, "isotropic_coupling_MHz": {"r²SCAN": 29.8, "LAK": 28.4, "HSE06": 28.1}, "principal_values_MHz": {"r²SCAN": [27.4, 28.3, 33.7], "LAK": [26.0, 26.7, 32.3], "HSE06": [26.2, 26.7, 31.6]}}, {"nucleus": "¹¹⁵In of atom 0", "neighbours": "O at 2.10, 2.11, 2.17, 2.17, 2.26 and 2.29 Å; nearest metal Ga at 2.93 Å", "from_the_defect_Å": 5.03, "in_the_perfect_film": "O at 2.09, 2.11, 2.16, 2.16, 2.24 and 2.32 Å; nearest metal Ga at 2.91 Å", "moved_from_there_Å": 0.03, "spin_in_s,_p_and_d": {"r²SCAN": "0.004 0.002 0.001", "LAK": "0.003 0.002 0.001", "HSE06": "0.003 0.002 0.001"}, "isotropic_coupling_MHz": {"r²SCAN": 114, "LAK": 92, "HSE06": 94}, "principal_values_MHz": {"r²SCAN": [111, 111, 120], "LAK": [89, 89, 98], "HSE06": [90, 91, 100]}}, {"nucleus": "¹¹⁵In of atom 1", "neighbours": "O at 2.08, 2.11, 2.11, 2.14, 2.26 and 2.27 Å; nearest metal Ga at 3.08 Å", "from_the_defect_Å": 5.13, "in_the_perfect_film": "O at 2.08, 2.10, 2.11, 2.16, 2.25 and 2.28 Å; nearest metal In at 3.08 Å", "moved_from_there_Å": 0.04, "spin_in_s,_p_and_d": {"r²SCAN": "0.003 0.002 0.002", "LAK": "0.002 0.002 0.001", "HSE06": "0.002 0.002 0.001"}, "isotropic_coupling_MHz": {"r²SCAN": 77.5, "LAK": 66.6, "HSE06": 69.5}, "principal_values_MHz": {"r²SCAN": [74.3, 74.7, 83.4], "LAK": [63.2, 63.6, 73.1], "HSE06": [66.4, 66.7, 75.5]}}], "ESR_pattern's_standard_deviation_mT": {"whole": {"r²SCAN": 113.1, "LAK": 118.5, "HSE06": 115.4}, "without_the_nucleus_that_adds_most": {"r²SCAN": 14.5, "LAK": 12.0, "HSE06": 12.3}}, "run_times": ["r²SCAN single point with spin, and hyperfine couplings, in VASP (168 atoms): 1,988 s on 16 vCPUs (AMD EPYC).", "LAK single point with spin, and hyperfine couplings, in VASP (168 atoms): 2,195 s on 16 vCPUs (Intel Xeon).", "HSE06 single point with spin, and hyperfine couplings, in VASP (168 atoms): 3,880 s on 32 vCPUs (AMD EPYC)."]}